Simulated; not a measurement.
{"formula": "Mg2Pd7Sb2", "space_group": "Imm2", "property": "plasma frequency and Fermi velocity", "method": {"name": "r²SCAN", "program": "The DFT code and BoltzTraP2 26.3.1", "known_error": "In our tests on 28 metals, its plasma frequencies missed the measured ones by 13% in the median and were mostly too high, most of all in the magnets Fe and FeSn, at 1.7 and 2.6 times the measured."}, "notes": ["BoltzTraP2 interpolated the bands from 4063 irreducible k-points. The sums over the Fermi surface are at 300 K, without spin–orbit coupling. The plasma frequency is Drude's, unscreened. All electrons are taken to have one mean free path λ, which isn't calculated. Correlations that make electrons heavier are left out."], "values": {"plasma_frequency_eV": 4.46, "rms_fermi_velocity_1e5_m_per_s": 6.14, "resistivity_times_mean_free_path_1e-16_ohm_m2": 15.6, "lowest_plasma_frequency_eV": 3.86, "highest_plasma_frequency_eV": 4.82, "resistivity_times_mean_free_path_along_best_axis_1e-16_ohm_m2": 13.1, "resistivity_times_mean_free_path_along_worst_axis_1e-16_ohm_m2": 20.6}, "structure": {"cell": {"a": 4.204, "b": 12.337, "c": 7.112}, "sites": [["Mg", "2a", 0, 0, 0], ["Mg", "2b", 0, 0.5, 0.1807], ["Pd", "2a", 0, 0, 0.3901], ["Pd", "4d", 0, 0.1397, 0.7106], ["Pd", "4d", 0, 0.3413, 0.9304], ["Pd", "4d", 0, 0.3556, 0.4969], ["Sb", "4d", 0, 0.2048, 0.2232]], "relaxed_in": "r²SCAN", "starting_structure": "a calculated one from the Alexandria database"}, "ground_state": {"method": "r²SCAN", "program": "dft", "energy_above_hull_meV_per_atom": 84, "magnetic_order": "none"}, "notes_on_the_results": {"notes": ["The plasma frequency is 4.82 eV along b, 4.66 along a and 3.86 along c, with a root mean square of 4.46. On their own k-mesh, these sums have 0.34 states per eV and atom at the Fermi level.", "The resistivity times λ is 13.1 × 10⁻¹⁶ Ω m² along b, 14.9 along a and 20.6 along c, with a harmonic mean of 15.6."]}, "run_times": {"this_property": ["r²SCAN single point with band energies, 13 runs (11 atoms, 240 k-points): from 19 s (bands at 77 k-points) to 2.1 min (bands at 485 k-points) on 16 vCPUs (Intel Xeon), summing to 14 min.", "BoltzTraP2, band interpolation and Boltzmann transport, 4 runs (11 atoms): from 5 s (5 bands, 77 irreducible k-points) to 15 s (6 bands, 1,319 irreducible k-points) on 4 vCPUs (AMD EPYC), summing to 34 s.", "BoltzTraP2, band interpolation and Boltzmann transport (11 atoms, 6 bands, 4,063 irreducible k-points): 54 s on 32 vCPUs (Intel Xeon).", "Together these used 4.2 vCPU-hours."]}}